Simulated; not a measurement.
{"formula": "C8H16N2O2", "space_group": "P2_1/c", "property": "band gap under pressure", "method": {"name": "r²SCAN+rVV10, from cells of slightly less and more volume with the shape and atoms relaxed, at 0 K", "program": "dft", "known_error": "In our tests of r²SCAN on nine mostly stiff crystals without moments, the gap's dE/d ln V was on average 1.0 eV from the measured one and its dE/dP 7 meV per GPa, though a soft crystal's error per GPa can be many times that."}, "notes": ["Its molecules, chains or layers are only weakly bound to one another, so the modulus, and any slope per GPa, is rough.", "The remaining notes are on the crystal's structure and ground state.", "In a crystal of molecules, the gap in r²SCAN+rVV10 was typically 35 to 45% narrower than by G₀W₀ in our tests."], "caution": "Some of these results are doubtful; see the notes after them.", "values": {"gap_slope_with_pressure_meV_per_GPa": 23.8, "gap_slope_with_log_volume_eV": -0.28, "least_direct_gap_slope_with_log_volume_eV": -0.25, "hydrostatic_bulk_modulus_GPa": 11.9}, "structure": {"cell": {"a": 4.709, "b": 10.693, "c": 10.329, "beta": 114.34}, "sites": [["C", "4e", 0.0218, 0.1171, 0.3816], ["C", "4e", 0.0863, 0.6664, 0.7168], ["C", "4e", 0.2083, 0.6998, 0.2318], ["C", "4e", 0.2581, 0.6452, 0.3768], ["H", "4e", 0.0471, 0.6263, 0.6137], ["H", "4e", 0.1339, 0.1635, 0.7714], ["H", "4e", 0.0348, 0.639, 0.3855], ["H", "4e", 0.2545, 0.6079, 0.7995], ["H", "4e", 0.3206, 0.5474, 0.058], ["H", "4e", 0.3589, 0.5516, 0.391], ["H", "4e", 0.4289, 0.6982, 0.2203], ["H", "4e", 0.4135, 0.7056, 0.4617], ["O", "4e", 0.3028, 0.115, 0.4068], ["N", "4e", 0.0973, 0.5408, 0.0504]], "relaxed_in": "r²SCAN+rVV10", "starting_structure": "a measured one from the Crystallography Open Database"}, "ground_state": {"method": "r²SCAN+rVV10", "program": "dft", "energy_above_hull_meV_per_atom": 116, "band_gap_eV": 4.51, "magnetic_order": "none"}, "notes_on_the_results": {"notes": ["With 2% less and more volume (steps of 0.02 in ln V), and the shape and atoms relaxed, the pressure changes by +0.26 and −0.22 GPa, which is a bulk modulus of 11.9 GPa. Each 1% of volume changes a by 0.23%, b by 0.26% and c by 0.49%, and the angles too.", "The r²SCAN+rVV10 gap changes by +7 meV when squeezed and by −4 meV when stretched, so dE/d ln V is −0.28 eV and dE/dP is 23.8 meV per GPa.", "The least direct gap changes by +6 meV when squeezed and by −4 meV when stretched, so its dE/d ln V is −0.25 eV and its dE/dP is 21.3 meV per GPa.", "A slope of under 1 eV in the volume is within the method's error, so even its sign is unsure.", "The remaining notes are on the crystal's structure and ground state.", "Its volume ends 8% smaller than in the measured structure from which it began. The calculation leaves out thermal and zero-point expansion."]}, "run_times": {"this_property": ["r²SCAN+rVV10 relaxation in a fixed cell, 7 runs (56 atoms, 84 k-points): from 19 s (1 step) to 59 s (10 steps) on 16 vCPUs (Intel Xeon), summing to 4.7 min.", "r²SCAN+rVV10 single point with band energies, 3 runs (56 atoms, 24 k-points, bands at 27 k-points): 7 to 11 s each on 16 vCPUs (Intel Xeon), summing to 27 s.", "Together these used 83 vCPU-minutes."]}}